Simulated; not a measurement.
{"formula": "Co2Pt", "space_group": "I4/mmm", "property": "electric field gradients and quadrupole couplings", "method": {"name": "r²SCAN", "program": "dft", "known_error": "These runs use the DFT code's usual PAW data, as the ground state did."}, "notes": ["The gradients are for atoms at rest. Vzz is the tensor's principal value of largest size. A coupling is the size of eQVzz/h, for the isotope's tabulated quadrupole moment Q (Stone, IAEA, INDC(NDS)-0833, 2021).", "Spin–orbit coupling is left out, which can move the gradients at and beside Pt. In our tests it moved some heavy elements' by next to nothing, and Bi's in Bi₂Se₃ by over half.", "We haven't compared a gradient at Pt with measurement, so the known error doesn't cover it.", "The gradients are those of the magnetic state, whose order, uneven filling of the orbitals or slight distortion can give a site a gradient or an asymmetry that the structure's symmetry forbids. Where it makes a site's atoms differ, the largest is given. An NQR line leaves out the hyperfine field of that order, which would split it.", "The remaining notes are on the crystal's structure and ground state.", "r²SCAN puts the magnetic metals Cr, Fe and Co too low in energy beside many of their compounds, so one that has been made can seem unstable, most of all where that element is among its competing phases.", "r²SCAN can give a metal moments that are too large, or that the real one lacks, and can choose the wrong order."], "caution": "Some of these results are doubtful; see the notes after them.", "values": {"sites": {"Co": {"Vzz_1e21_V_per_m2": 1.88, "asymmetry": 0.0, "isotope": "59Co", "quadrupole_coupling_size_MHz": 19.1, "highest_NQR_line_MHz": 4.1}, "Pt": {"Vzz_1e21_V_per_m2": 11.2, "asymmetry": 0.0, "Vzz_axis": "along c"}}}, "structure": {"cell": {"a": 2.654, "c": 10.601}, "sites": [["Co", "4e", 0, 0, 0.3232], ["Pt", "2a", 0, 0, 0]], "relaxed_in": "r²SCAN", "starting_structure": "a calculated one from the Alexandria database"}, "ground_state": {"method": "r²SCAN", "program": "dft", "energy_above_hull_meV_per_atom": 69, "magnetic_order": "ferromagnetic"}, "notes_on_the_results": {"notes": ["By Löwdin's projections in the DFT code, Pt's d orbitals hold 9.03 electrons, and dxy + dx²−y² − (dxz + dyz)/2 − dz² is −0.07, with z along the axis of Vzz. These counts move charge from anions to cations, so they compare only between sites with like neighbours, and to about 0.03 electron. A positive imbalance makes Vzz more positive, but uneven p orbitals, which aren't counted, often outweigh it.", "The gradient at Pt is what is left of large parts that cancel.", "At Co, a coarser mesh of k-points may change the gradient by up to a quarter, or by 0.04 × 10²¹ V/m² where it is small.", "The remaining notes are on the crystal's structure and ground state.", "Another structure of this formula, one from Alexandria in space group Pnma, lies 29 meV per atom below the crystal."]}, "run_times": {"this_property": ["r²SCAN single point with electric field gradients (3 atoms, 30,375 k-points, spin-polarised): 2.1 min on 16 vCPUs (Intel Xeon).", "r²SCAN single point with electric field gradients on a coarser k-mesh as a check (3 atoms, 11,979 k-points, spin-polarised): 1.7 min on 4 vCPUs (Intel Xeon).", "r²SCAN single point (3 atoms, 6,561 k-points, spin-polarised): 66 s on 4 vCPUs (Intel Xeon).", "Together these used 46 vCPU-minutes."]}}